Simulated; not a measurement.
{"formula": "KC8", "space_group": "Fddd", "property": "optical response and colour of a metal", "method": {"name": "r²SCAN", "program": "dft", "known_error": "In our tests on 21 metals, its reflectance near 633 nm missed the measured one by 4 percentage points in the median, but by 19 to 28 in copper, TiN and AuAl₂, and in an earlier test by 38 in VN."}, "notes": ["The spectrum is that of independent particles, without local fields or spin–orbit coupling. The free electrons' damping isn't calculated, but taken as 0.1 eV. The transitions between bands are smeared by 0.1 eV, and their lifetimes, which would smooth peaks and dips, are left out.", "A reflectance is a flat surface's at normal incidence, and the colour is that of its mirror reflection in daylight. They and ε are means over polarisations. The film is free-standing and has that mean ε, and the sunlight is AM1.5G. The sphere is far smaller than the wavelength, and a value for a range is a mean over photon energy. The dip is the lowest clear local minimum from 390 to 750 nm, and its place is only rough.", "The lowest plasmon is taken as the first energy at which ε₁ rises through zero with an ε₂ under 2, or under 5 if that zero is sharp. The strongest peak of energy loss can lie far higher."], "structure": {"origin_choice": 2, "cell": {"a": 4.952, "b": 8.578, "c": 21.233}, "sites": [["K", "8a", 0.125, 0.125, 0.125], ["C", "32h", 0.1249, 0.2917, 0.5012], ["C", "32h", 0.1248, 0.2917, 1]], "relaxed_in": "r²SCAN", "starting_structure": "a calculated one from the Materials Project"}, "values": {"unscreened_plasma_energy_of_free_electrons_eV": 4.17, "least_unscreened_plasma_energy_over_polarisations_eV": 0.95, "polarisation_of_plasmon_and_onset": "along b", "lowest_plasmon_eV": 2.48, "interband_onset_eV": null, "width_of_clear_window_above_plasmon_eV": 0.77, "reflectance_percent": {"450 nm": 2, "550 nm": 50, "633 nm": 58, "650 nm": 59}, "permittivity_at_633_nm": {"ε1": -1.7, "ε2": 0.49}, "dip_in_reflectance": {"wavelength_nm": 460, "reflectance_percent": 1}, "interband_ε2": {"0.5 eV": 15, "0.75 eV": 3.5, "1 eV": 1.5, "1.25 eV": 0.85, "1.5 eV": 0.45, "2 eV": 0.24, "3 eV": 0.21, "5 eV": 2.2}, "plasmonic_quality_−ε1/ε2_at_633_nm": 3.4, "colour_CIELAB": {"L*": 73, "a*": -2, "b*": 86, "C*": 86}, "sunlight_absorbed_by_an_opaque_piece_percent": 48, "daylight_through_a_10_nm_film_percent": 95, "width_of_hyperbolic_range_eV": 1.04, "absorption_of_a_small_sphere_in_water_um2_per_um3": {"400 to 700 nm": 33, "700 to 1350 nm": 7.2}, "mean_interband_ε2_from_800_to_2500_nm": 3.1}, "measured": ["Measured: plasma energy 5.8 eV (unscreened, graphite intercalation compound, EELS)."], "ground_state": {"method": "r²SCAN", "program": "dft", "energy_above_hull_meV_per_atom": 0, "magnetic_order": "none"}, "notes_on_the_results": {"notes": ["The free electrons' plasma energy is 4.17 eV (5.1 along a, 5.1 along b and 0.9 along c). The plasmon is given for light polarised along b, where the crystal conducts best. With the transitions between bands, the lowest plasmon lies at 2.48 eV, where that polarisation's ε₁ rises through zero and ε₂, with the free electrons' part, is 0.31. By axis, the lowest plasmons are: 2.48 eV along a, 2.48 eV along b and 1.21 eV along c.", "Up to 8 eV, the mean ε₂ of the transitions between bands has a local peak of 5.4 at 4.2 eV. For light polarised along b, the ε₂ of the transitions between bands is already over 1 at 0.3 eV, the lowest energy that is looked at, so no onset is given. But it falls under 1 higher up. Counting only energies below 5 eV, it stays there longest from 1.19 eV, and that stretch ends at 3.25 eV. It stays under 1 from the plasmon up to 3.25 eV, which is a clear window of 0.77 eV.", "At 633 nm, by axis, ε is −3.3 + 0.61i along a, −3.4 + 0.56i along b and 1.7 + 0.29i along c. Depending on the polarisation, it reflects 86% along a, 87% along b and 2% along c, a contrast of 85 points.", "Between 0.5 and 5 eV, a small sphere of it in water absorbs with its most prominent peak at 1.94 eV, where its cross-section for each volume is 232 μm² per μm³ and ε is −3.5 + 0.57i for the polarisation that absorbs most. The sphere's plasmon needs ε₁ near −3.5 and a small ε₂.", "From 1.37 eV to 2.41 eV the crystal is hyperbolic: ε₁ is negative for one polarisation and positive for another, and in both larger in size than ε₂. The loss matters least at 1.97 eV, where ε is −3.2 + 0.60i along a, −3.3 + 0.55i along b and 1.7 + 0.29i along c. Its lower end is set by the positive ε₁, and just beyond it ε is 0.56 + 0.60i along c. Its upper end is set by the negative ε₁, and just beyond it ε is −0.30 + 0.33i along b."]}, "run_times": {"this_property": ["r²SCAN single point with independent-particle optics (18 atoms, 320 k-points, 72 empty bands): 3.4 min on 16 vCPUs (AMD EPYC)."]}}